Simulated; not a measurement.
{"formula": "FeCO3", "space_group": "R-3c", "property": "the elastic constants, and the bulk, shear and Young's moduli", "method": {"name": "small strains, starting from the crystal as relaxed in optB88-vdW", "program": "VASP 6.6.1", "run_in": "optB88-vdW", "as_run": ["VASP strained the relaxed crystal, in optB88-vdW."], "in_general": "The cell is strained slightly along each independent direction, its atoms are relaxed, and the elastic constants are read from the stresses, in the ground state's own method and magnetic order. The moduli are Hill's means for a dense polycrystal at 0 K. They say how a perfect crystal gives at first, and nothing of when it yields or breaks. Our DFT code, VASP or ABINIT gives the forces and stresses, and our own scripts fit the constants to them. Outside our DFT code they also relax the atoms, and they correct VASP's stress for its cutoff."}, "notes": ["VASP strained the relaxed crystal, in optB88-vdW."], "structure": {"cell": {"a": 4.702, "c": 15.204}, "sites": [["Fe", "6b", 0, 0, 0], ["C", "6a", 0, 0, 0.25], ["O", "18e", 0.2758, 0, 0.25]], "relaxed_in": "optB88-vdW", "starting_structure": "a measured one from the Crystallography Open Database"}, "values": {"bulk_modulus_in_GPa": null, "shear_modulus_in_GPa": null, "Young's_modulus_in_GPa": null}, "notes_on_the_results": {"notes": ["Stiffness: no result. A strained cell's calculation didn't finish."]}, "run_times": {"this_calculation": ["The learned potential PET-OMat, finite-difference Hessian to precondition DFT's relaxation, 5 runs (20 atoms): 8 s each on 4 vCPUs (Intel Xeon), summing to 40 s.", "VASP, optB88-vdW relaxation in a fixed cell for the elastic constants, 4 runs (20 atoms, 960 k-points, spin-polarised): from 2.3 h (3 steps) to 5.5 h (4 steps) on 32 vCPUs, summing to 15 h.", "VASP, optB88-vdW relaxation in a fixed cell for the elastic constants, unfinished (20 atoms, 960 k-points, spin-polarised): 5.0 h on 32 vCPUs (AMD EPYC).", "Together these used 650 vCPU-hours."]}}